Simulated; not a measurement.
{"formula": "La6PtSn2", "space_group": "P-62m", "property": "orbital make-up of the electronic states", "method": {"name": "r²SCAN, with Löwdin's projections of the states", "program": "our DFT code", "known_error": "In our tests on 61 crystals, our DFT code and VASP agreed within 0.05 eV on a centre and 1 point on a share nine times in ten, but another choice of orbitals often changes a share by 10 to 60% of itself, and typically moves a centre by 0.1 eV, or by 0.3 for an early metal's d and 0.7 for a metal's p."}, "notes": ["Our DFT code projects the states on free atoms' orbitals, made orthogonal by Löwdin's method, and our own script averages over energy, so counts and shares are approximate.", "A shell's centre is the mean energy of the middle 80% of its filled states, over all its element's atoms, and its marks are the means around their 10% and 90% points. Its count includes its share of the bonds, so a formally empty shell has one too.", "Energies are from the Fermi level, and states are counted down to −12 eV, or −17 for La 5d, Sn 5s and Sn 5p. A shell may have gaps between its marks, so its centre is a mean and needn't be a level. Weight in a distant band can pull a mark far out, and the centre too.", "Densities of states are of both spins, and are converged to about 5%, except beside narrow peaks and in dips. Those at the Fermi level are averaged over about 0.1 eV, so beside a steep edge they take in its tail.", "The rest of the states lies in shells that aren't named, such as most elements' outer s, or in no orbital, as between the atoms. Most metals' empty p shells aren't projected on, so their neighbours' counts and shares take in part of that weight.", "The d shell of La is wide enough to take in part of the neighbours' states, so its weight in the filled states and at the Fermi level can be too high.", "The f shell of La is empty in the free atom, so its count is mixed in from other states, and its weight in the filled states and at the Fermi level depends much on the projection.", "These states are calculated without spin–orbit coupling, which would split Pt 5d and Sn 5p.", "The remaining notes are on the crystal's structure and ground state.", "r²SCAN can give a metal moments that are too large, or that the real one lacks, and can choose the wrong order."], "caution": "The crystal's structure or ground state is in some doubt; see the notes after the results.", "structure": {"cell": {"a": 8.725, "c": 4.403}, "sites": [["La", "3f", 0.4105, 0, 0], ["La", "3g", 0.7588, 0, 0.5], ["Pt", "1a", 0, 0, 0], ["Sn", "2d", "1/3", "2/3", 0.5]], "relaxed_in": "r²SCAN", "starting_structure": "a calculated one from the Alexandria database"}, "values": {"filled_shells": {"La 5d": {"electrons_per_atom": 2.2, "centre_eV": -1.44, "lower_mark_eV": -4.5, "upper_mark_eV": -0.2}, "La 4f": {"electrons_per_atom": 0.1, "centre_eV": -1.2, "lower_mark_eV": -3.7, "upper_mark_eV": -0.1}, "Pt 5d": {"electrons_per_atom": 8.8, "centre_eV": -3.48, "lower_mark_eV": -3.8, "upper_mark_eV": -3.1}, "Sn 5s": {"electrons_per_atom": 1.4, "centre_eV": -6.93, "lower_mark_eV": -7.3, "upper_mark_eV": -6.2}, "Sn 5p": {"electrons_per_atom": 2.9, "centre_eV": -1.6, "lower_mark_eV": -2.5, "upper_mark_eV": -0.6}}, "states_at_the_fermi_level_per_eV_per_atom": 0.9, "mean_states_per_eV_per_atom_in_ranges_from_the_fermi_level": {"−1.5 to 0 eV": 0.92, "−0.3 to 0 eV": 1.1, "0 to 0.3 eV": 0.88, "0 to 1.5 eV": 1.17}, "shares_at_the_fermi_level_percent": {"La 5d": 71, "La 4f": 7, "Sn 5p": 7, "Pt 5d": 2, "the rest": 13}, "states_at_the_fermi_level_per_eV_per_atom_of_its_element": {"La 5d": 0.97, "La 4f": 0.097, "Pt 5d": 0.14, "Sn 5s": 0.018, "Sn 5p": 0.28}}, "ground_state": {"method": "r²SCAN", "program": "our DFT code", "energy_above_hull_meV_per_atom": 32, "magnetic_order": "antiferromagnetic", "kind_of_order_is_decided_in_this_method": false}, "notes_on_the_results": {"notes": ["Within 1.5 eV of the Fermi level the density of states, per eV and atom and averaged over about 0.1 eV, is highest (1.72) at the upper end of that range. Within 1.5 eV of the Fermi level it is lowest (0.50) at −0.90 eV.", "The remaining notes are on the crystal's structure and ground state.", "The magnetic order is undecided, since the lowest states are too close to rank with confidence.", "In its magnetic order, a distortion shifts atoms by up to 0.02 Å, which is averaged out in the structure that is given."]}, "run_times": {"this_property": ["Our DFT code, r²SCAN single point with density of states (18 atoms, 96 k-points, 600-point k-mesh for the density of states, spin-polarised): 28 min on 16 vCPUs (AMD EPYC).", "Our DFT code, r²SCAN single point with density of states (18 atoms, 288 k-points, 600-point k-mesh for the density of states, spin-polarised): 25 min on 32 vCPUs (AMD EPYC).", "Our DFT code, r²SCAN single point with density of states, with its SCF unconverged (18 atoms, 288 k-points, 600-point k-mesh for the density of states, spin-polarised): 33 min on 16 vCPUs (AMD EPYC).", "Together these used 30 vCPU-hours."]}}